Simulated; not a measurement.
{"series": "Responses to fields and strains: HfO2 with 2n Sc on cation sites and n anion vacancies, in a cell of 32 formula units, stress-free", "what_changes": "the number n", "about": "These values are gathered from the members' own records, and the series may have further members that aren't given here. A pair of members is compared in the methods that have both. The methods disagree on it if two put it in opposite orders, each by more than any stated margin, and it's otherwise too close to tell if one is within that margin. Signs are counted likewise. A percentage is null where the mean size is within the margin. Agreement between methods doesn't show that they're right.", "quantities": [{"quantity": "the polar phase's mean static permittivity", "methods_and_checks": ["DFT, for one domain at 0 K, from structures that the learned potential PET-MAD proposed. Each functional has its own relaxations. Against measurements, the static permittivity of stress-free cells in r²SCAN+rVV10 had errors of −31 to +145% (8 values) in HfO2 and its alloys and −11 to +27% (6 values) in ZrO2 and its alloys."], "members": [{"member": "n = 0 (Hf32O64)", "r²SCAN+rVV10": 20.9, "r²SCAN": 21.6, "PBEsol": 22.3, "LDA": 21.1, "HSE06": 20.8}, {"member": "n = 1 (Hf30Sc2O63)", "r²SCAN+rVV10": 20.8, "r²SCAN": 21.4, "PBEsol": 22.1, "LDA": 21.0, "HSE06": 20.6}, {"member": "n = 2 (Hf28Sc4O62)", "r²SCAN+rVV10": 21.2, "r²SCAN": 21.8, "PBEsol": 22.5, "LDA": 21.5, "HSE06": 21.1}, {"member": "n = 3 (Hf26Sc6O61)", "note": "In every method the polar cell lies 28 to 39% of the way from the pure phase to the tetragonal phase, so its piezoelectric constants can be far from an undistorted one's. Of two searches for the stress-free polar phase, before any neutral vacancy was added, the less distorted cell was kept, which lay 29% of the way to another phase or variant. The other, at 36%, was 6 meV per formula unit lower in r²SCAN+rVV10.", "r²SCAN+rVV10": 26.0, "r²SCAN": 25.2, "PBEsol": 26.9, "LDA": 38.0, "HSE06": 25.0}], "agreement": {"margin": 0.2, "all methods": {"on_each_member's_sign": {"agree": 4, "disagree": 0}, "on_each_pair's_order": {"agree": 4, "disagree": 0, "too_close_to_tell": 2}}, "r²SCAN against r²SCAN+rVV10": {"on_each_member's_sign": {"agree": 4, "disagree": 0}, "on_each_pair's_order": {"agree": 4, "disagree": 0, "too_close_to_tell": 2}, "mean_difference": 0.275, "mean_absolute_difference_as_percent_of_the_mean_size": 3.0, "mean_absolute_difference_in_changes_between_members_as_percent_of_their_mean_size": 28.3}, "PBEsol against r²SCAN+rVV10": {"on_each_member's_sign": {"agree": 4, "disagree": 0}, "on_each_pair's_order": {"agree": 4, "disagree": 0, "too_close_to_tell": 2}, "mean_difference": 1.23, "mean_absolute_difference_as_percent_of_the_mean_size": 5.5, "mean_absolute_difference_in_changes_between_members_as_percent_of_their_mean_size": 9.4}, "LDA against r²SCAN+rVV10": {"on_each_member's_sign": {"agree": 4, "disagree": 0}, "on_each_pair's_order": {"agree": 5, "disagree": 0, "too_close_to_tell": 1}, "mean_difference": 3.18, "mean_absolute_difference_as_percent_of_the_mean_size": 14.3, "mean_absolute_difference_in_changes_between_members_as_percent_of_their_mean_size": 223.3}, "HSE06 against r²SCAN+rVV10": {"on_each_member's_sign": {"agree": 4, "disagree": 0}, "on_each_pair's_order": {"agree": 5, "disagree": 0, "too_close_to_tell": 1}, "mean_difference": -0.35, "mean_absolute_difference_as_percent_of_the_mean_size": 1.6, "mean_absolute_difference_in_changes_between_members_as_percent_of_their_mean_size": 17.6}}}, {"quantity": "the polar phase's e33, in C/m²", "methods_and_checks": ["DFT, for one domain at 0 K, from structures that the learned potential PET-MAD proposed. Each functional has its own relaxations. Signs are for an axis along the polarisation, as counted from the fluorite structure. This quantity wasn't checked against measurements in HfO2 or ZrO2."], "members": [{"member": "n = 0 (Hf32O64)", "r²SCAN+rVV10": -1.4, "r²SCAN": -1.27, "PBEsol": -1.34, "LDA": -1.47, "HSE06": -1.3}, {"member": "n = 1 (Hf30Sc2O63)", "r²SCAN+rVV10": -1.25, "r²SCAN": -1.13, "PBEsol": -1.2, "LDA": -1.32, "HSE06": -1.15}, {"member": "n = 2 (Hf28Sc4O62)", "r²SCAN": -0.87, "PBEsol": -0.9, "LDA": -1.0, "HSE06": -0.87}, {"member": "n = 3 (Hf26Sc6O61)", "note": "In every method the polar cell lies 28 to 39% of the way from the pure phase to the tetragonal phase, so its piezoelectric constants can be far from an undistorted one's. Of two searches for the stress-free polar phase, before any neutral vacancy was added, the less distorted cell was kept, which lay 29% of the way to another phase or variant. The other, at 36%, was 6 meV per formula unit lower in r²SCAN+rVV10.", "r²SCAN": 0.28, "PBEsol": 0.54, "LDA": 1.97, "HSE06": 0.26}]}, {"quantity": "the polar phase's d33 with its plane clamped, in pm/V", "methods_and_checks": ["DFT, for one domain at 0 K, from structures that the learned potential PET-MAD proposed. Each functional has its own relaxations. Signs are for an axis along the polarisation, as counted from the fluorite structure. This quantity wasn't checked against measurements in HfO2 or ZrO2."], "members": [{"member": "n = 0 (Hf32O64)", "r²SCAN+rVV10": -3.42, "r²SCAN": -3.1, "PBEsol": -3.42, "LDA": -3.64, "HSE06": -3.11}, {"member": "n = 1 (Hf30Sc2O63)", "r²SCAN+rVV10": -3.08, "r²SCAN": -2.79, "PBEsol": -3.1, "LDA": -3.29, "HSE06": -2.8}, {"member": "n = 2 (Hf28Sc4O62)", "r²SCAN": -2.18, "PBEsol": -2.37, "LDA": -2.51, "HSE06": -2.15}, {"member": "n = 3 (Hf26Sc6O61)", "note": "In every method the polar cell lies 28 to 39% of the way from the pure phase to the tetragonal phase, so its piezoelectric constants can be far from an undistorted one's. Of two searches for the stress-free polar phase, before any neutral vacancy was added, the less distorted cell was kept, which lay 29% of the way to another phase or variant. The other, at 36%, was 6 meV per formula unit lower in r²SCAN+rVV10.", "r²SCAN": 0.7, "PBEsol": 1.42, "LDA": 4.83, "HSE06": 0.6}]}, {"quantity": "the tetragonal phase's mean static permittivity", "methods_and_checks": ["DFT, for one domain at 0 K, from structures that the learned potential PET-MAD proposed. Each functional has its own relaxations. Against measurements, the static permittivity of stress-free cells in r²SCAN+rVV10 had errors of −31 to +145% (8 values) in HfO2 and its alloys and −11 to +27% (6 values) in ZrO2 and its alloys."], "members": [{"member": "n = 0 (Hf32O64)", "r²SCAN+rVV10": 79.6, "r²SCAN": 122.1, "PBEsol": 85.4, "LDA": 56.2, "HSE06": 81.3}, {"member": "n = 1 (Hf30Sc2O63)", "note": "In r²SCAN the tetragonal cell has distorted with the cell's own period, and only 46% of the Hf and Zr that could have eight bonds keep them. That can halve its permittivity. The other methods are in a less distorted form.", "r²SCAN+rVV10": 66.7, "r²SCAN": 34.1, "PBEsol": 74.7, "LDA": 48.2, "HSE06": 87.3}, {"member": "n = 2 (Hf28Sc4O62)", "note": "In every method the tetragonal cell has distorted with the cell's own period, and only 57 to 71% of the Hf and Zr that could have eight bonds keep them. That can halve its permittivity.", "r²SCAN+rVV10": 31.5, "r²SCAN": 39.4, "PBEsol": 33.2, "LDA": 31.5, "HSE06": 34.0}, {"member": "n = 3 (Hf26Sc6O61)", "note": "In r²SCAN+rVV10 it's nearer to the cubic phase than to the tetragonal one. In every method the tetragonal cell has distorted with the cell's own period, and only 25 to 43% of the Hf and Zr that could have eight bonds keep them. That can halve its permittivity.", "r²SCAN+rVV10": 23.6, "r²SCAN": 24.4, "PBEsol": 25.2, "LDA": 24.5, "HSE06": 23.3}], "agreement": {"margin": 0.6, "all methods": {"on_each_member's_sign": {"agree": 4, "disagree": 0}, "on_each_pair's_order": {"agree": 4, "disagree": 2}}, "r²SCAN against r²SCAN+rVV10": {"on_each_member's_sign": {"agree": 4, "disagree": 0}, "on_each_pair's_order": {"agree": 5, "disagree": 1}, "mean_difference": 4.65, "mean_absolute_difference_as_percent_of_the_mean_size": 41.6, "mean_absolute_difference_in_changes_between_members_as_percent_of_their_mean_size": 114.4}, "PBEsol against r²SCAN+rVV10": {"on_each_member's_sign": {"agree": 4, "disagree": 0}, "on_each_pair's_order": {"agree": 6, "disagree": 0}, "mean_difference": 4.28, "mean_absolute_difference_as_percent_of_the_mean_size": 8.5, "mean_absolute_difference_in_changes_between_members_as_percent_of_their_mean_size": 11.5}, "LDA against r²SCAN+rVV10": {"on_each_member's_sign": {"agree": 4, "disagree": 0}, "on_each_pair's_order": {"agree": 6, "disagree": 0}, "mean_difference": -10.2, "mean_absolute_difference_as_percent_of_the_mean_size": 21.3, "mean_absolute_difference_in_changes_between_members_as_percent_of_their_mean_size": 45.0}, "HSE06 against r²SCAN+rVV10": {"on_each_member's_sign": {"agree": 4, "disagree": 0}, "on_each_pair's_order": {"agree": 5, "disagree": 1}, "mean_difference": 6.12, "mean_absolute_difference_as_percent_of_the_mean_size": 12.5, "mean_absolute_difference_in_changes_between_members_as_percent_of_their_mean_size": 31.2}}}, {"quantity": "the monoclinic phase's mean static permittivity", "methods_and_checks": ["DFT, for one domain at 0 K, from structures that the learned potential PET-MAD proposed. Each functional has its own relaxations. Against measurements, the static permittivity of stress-free cells in r²SCAN+rVV10 had errors of −31 to +145% (8 values) in HfO2 and its alloys and −11 to +27% (6 values) in ZrO2 and its alloys."], "members": [{"member": "n = 0 (Hf32O64)", "r²SCAN+rVV10": 17.3, "r²SCAN": 17.6, "PBEsol": 18.2, "LDA": 17.5, "HSE06": 17.0}, {"member": "n = 1 (Hf30Sc2O63)", "r²SCAN+rVV10": 17.1, "r²SCAN": 17.4, "PBEsol": 18.0, "LDA": 17.2, "HSE06": 16.8}, {"member": "n = 2 (Hf28Sc4O62)", "r²SCAN+rVV10": 16.8, "r²SCAN": 17.2, "PBEsol": 17.8, "LDA": 16.9, "HSE06": 16.6}, {"member": "n = 3 (Hf26Sc6O61)", "r²SCAN+rVV10": 16.4, "r²SCAN": 16.8, "PBEsol": 17.4, "LDA": 16.6, "HSE06": 16.1}], "agreement": {"margin": 0.2, "all methods": {"on_each_member's_sign": {"agree": 4, "disagree": 0}, "on_each_pair's_order": {"agree": 4, "disagree": 0, "too_close_to_tell": 2}}, "r²SCAN against r²SCAN+rVV10": {"on_each_member's_sign": {"agree": 4, "disagree": 0}, "on_each_pair's_order": {"agree": 4, "disagree": 0, "too_close_to_tell": 2}, "mean_difference": 0.35, "mean_absolute_difference_as_percent_of_the_mean_size": 2.1, "mean_absolute_difference_in_changes_between_members_as_percent_of_their_mean_size": 13.3}, "PBEsol against r²SCAN+rVV10": {"on_each_member's_sign": {"agree": 4, "disagree": 0}, "on_each_pair's_order": {"agree": 4, "disagree": 0, "too_close_to_tell": 2}, "mean_difference": 0.95, "mean_absolute_difference_as_percent_of_the_mean_size": 5.6, "mean_absolute_difference_in_changes_between_members_as_percent_of_their_mean_size": 13.3}, "LDA against r²SCAN+rVV10": {"on_each_member's_sign": {"agree": 4, "disagree": 0}, "on_each_pair's_order": {"agree": 5, "disagree": 0, "too_close_to_tell": 1}, "mean_difference": 0.15, "mean_absolute_difference_as_percent_of_the_mean_size": 0.9, "mean_absolute_difference_in_changes_between_members_as_percent_of_their_mean_size": 13.3}, "HSE06 against r²SCAN+rVV10": {"on_each_member's_sign": {"agree": 4, "disagree": 0}, "on_each_pair's_order": {"agree": 4, "disagree": 0, "too_close_to_tell": 2}, "mean_difference": -0.275, "mean_absolute_difference_as_percent_of_the_mean_size": 1.6, "mean_absolute_difference_in_changes_between_members_as_percent_of_their_mean_size": 10.0}}}]}